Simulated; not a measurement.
{"title": "Ligand's removal by a reducing agent's fragment, on bare Pt(111): first BF₃ dissociates at its bond to F; and in this step the two parts join again and leave", "sort": "ligand's removal by a reducing agent's fragment", "process": "Steps of this sort occur in the reducing step of a metal's deposition. These molecules and this surface are one of many combinations that were calculated for comparison, and need not be a working process.", "equation": "F* + BF₂* → BF₃", "notation": "A star marks what is bound to the surface.", "surface": "bare Pt(111), carrying the product of BF₃ → BF₂* + F*. Its B atom is bonded to one Pt of the face's own", "molecules": ["BF₃, boron trifluoride"], "series": [{"series": "on several surfaces: first BF₃ dissociates at its bond to F; and in this step the two parts join again and leave", "what_changes": "the surface", "here": "bare Pt(111)"}], "method": {"slab": "The slab was cut from the bulk crystal, with 4 atomic layers. The lowest 2 are held at the bulk's places. The cell has r²SCAN+rVV10's own lattice constants. For this record DFT relaxed all but the 32 held atoms of the slab's 68 (Pt₆₄BF₃), in a periodic cell of 11.10 by 11.10 Å at 120° (1.07 nm²) that is 22.5 Å high.", "dft": "Plane-wave PAW DFT in our DFT code, with a cutoff of 570 eV (around which the plane waves fade out), a 3×3 mesh of k-points centred on Γ, Gaussian smearing of 0.2 eV and a dipole correction. Each gas is one molecule in a box, at the same cutoff. Structures were converged on r²SCAN+rVV10's own forces, to 0.03 eV/Å unless a doubt says otherwise, by our optimiser, in which a learned potential only chooses the next point. Each energy is then a single point with a search for lower electronic states, magnetic ones included. The values in rev-vdW-DF2 and RPBE are such single points on r²SCAN+rVV10's structures, and not those methods' own minima or saddles. RPBE has no dispersion term, so can put a state that dispersion binds, as it does a large adsorbed molecule, far too high. The values on a finer k-mesh are single points on the same structures. VASP 6.6.1 repeated r²SCAN+rVV10's single points, with its own PAW datasets and a cutoff of 600 eV.", "search": "Paths were searched with the potential PET-MAD (PET-MAD-S 1.6, learned from r²SCAN without spin), with D3(BJ) added. From 1 choice of reacting atoms it relaxed 192 poses with the bonds half made, tried to climb from 4 of them to saddles, and drove the bonds from 20 other starts, and found 20 paths, repeats included. A second learned potential made 118 further searches for saddles. 4 of the lowest paths were then tried in DFT. The record gives one that runs downhill from the gas if there is one, and otherwise the lowest, preferring those without side reactions. Each saddle has a negative curvature in DFT, and was followed down on both sides. A lower path, or another reaction altogether, may exist.", "zero_point_terms": "They are harmonic, from the vibrations of 6 atoms at and around the reacting bonds, with all the others held. Each is for r²SCAN+rVV10's own states, and needn't suit a method whose value is between others.", "warnings": "The optimiser's points go through the program's interface for dynamics, which can warn of a trajectory's energy whenever the search jumps to an unrelated structure. A real change of electronic state at a given structure shows against its single point, and is then listed as a doubt."}, "known_errors": ["This sort of step hasn't been checked against measurements. Where 17 of our saddles' energies from the gas were set against experiments, mostly for small molecules on silicon and metals, r²SCAN+rVV10 was off by 0.38 eV on average (70% of their mean size), and too low in 16. On the same structures the error was 0.30 eV (55%) in rev-vdW-DF2, 0.28 eV (51%) in RPBE.", "In 97 random steps of this kind, searched with one potential, a second search with twice the tries found a path more than 0.1 eV lower, or one with no barrier, in 16, where barriers averaged 0.9 eV. Three slower ones hadn't ended, and neither search can find a mechanism that wasn't among its routes.", "On our structures, mostly of non-metals, VASP's single points repeated 133 of r²SCAN+rVV10's barriers to 0.008 eV on average (1% of their mean size), and 159 reaction energies to 0.012 eV (1%). A finer k-mesh moved such values by under 0.01 eV on average (under 1%), and by 0.17 eV at most.", "Energies are electronic ones, extrapolated to no smearing, with no zero-point, thermal or entropy terms and no spin–orbit coupling. They hold for this slab and coverage, and the slab's size wasn't varied for this case."], "doubts": ["Some of these results are doubtful; see the notes after them."], "reacting_bonds": {"site_and_mechanism": "from neighbouring sites", "bonds_to_form": ["B65–F66"], "bonds_free_to_break_or_stay": ["B65–Pt55", "F66–Pt57"]}, "outcome": "One saddle was found on the path. The path's largest rise is from the path's end to the products apart.", "values": [{"quantity": "barrier", "definition": "The energy of the saddle less that of the surface before the step.", "eV": {"r²SCAN+rVV10": 0.15, "rev-vdW-DF2": 0.18, "RPBE": 0.27, "r²SCAN+rVV10 on a finer k-mesh": 0.13, "r²SCAN+rVV10 in VASP": 0.14}, "agreement": "The slab's 2 methods with dispersion span 0.03 eV, or 20% of r²SCAN+rVV10's value.", "zero_point_term_to_add_eV": {"r²SCAN+rVV10": -0.01}}, {"quantity": "reverse barrier", "definition": "The energy of the saddle less that of the path's end.", "eV": {"r²SCAN+rVV10": 1.38, "rev-vdW-DF2": 1.49, "RPBE": 1.71, "r²SCAN+rVV10 on a finer k-mesh": 1.37, "r²SCAN+rVV10 in VASP": 1.38}, "agreement": "The slab's 2 methods with dispersion span 0.11 eV, or 8% of r²SCAN+rVV10's value.", "zero_point_term_to_add_eV": {"r²SCAN+rVV10": -0.05}}, {"quantity": "largest rise", "definition": "Each method's own largest rise from one state to a later one, between the reactants and the products, among the states that it calculated. In r²SCAN+rVV10 it's from the path's end to the products apart.", "eV": {"r²SCAN+rVV10": 0.34, "rev-vdW-DF2": 0.18, "RPBE": 0.27, "r²SCAN+rVV10 on a finer k-mesh": 0.34, "r²SCAN+rVV10 in VASP": 0.33}, "agreement": "The slab's 2 methods with dispersion span 0.16 eV, or 47% of r²SCAN+rVV10's value.", "zero_point_term_to_add_eV": {"r²SCAN+rVV10": -0.01}}, {"quantity": "reaction energy", "definition": "The energy of the products apart less that of the surface before the step. It's negative where the step releases energy. The surface after was relaxed from this path's end, and may not be in its lowest form.", "eV": {"r²SCAN+rVV10": -0.9, "rev-vdW-DF2": -1.12, "RPBE": -1.64, "r²SCAN+rVV10 on a finer k-mesh": -0.9, "r²SCAN+rVV10 in VASP": -0.9}, "agreement": "The slab's 2 methods with dispersion agree on the sign, and span 0.22 eV, or 24% of r²SCAN+rVV10's value. RPBE, without dispersion, has the same sign as r²SCAN+rVV10.", "zero_point_term_to_add_eV": {"r²SCAN+rVV10": 0.03}}, {"quantity": "reaction energy before anything leaves", "definition": "The energy of the path's end less that of the surface before the step.", "eV": {"r²SCAN+rVV10": -1.24, "rev-vdW-DF2": -1.3, "RPBE": -1.44, "r²SCAN+rVV10 on a finer k-mesh": -1.24, "r²SCAN+rVV10 in VASP": -1.23}, "agreement": "The slab's 2 methods with dispersion agree on the sign, and span 0.06 eV, or 5% of r²SCAN+rVV10's value. RPBE, without dispersion, has the same sign as r²SCAN+rVV10.", "zero_point_term_to_add_eV": {"r²SCAN+rVV10": 0.04}}, {"quantity": "desorption energy of what leaves", "definition": "The energy of the products apart less that of the path's end. It includes the surface's relaxation afterwards, and no barrier to it was searched for.", "eV": {"r²SCAN+rVV10": 0.34, "rev-vdW-DF2": 0.18, "RPBE": -0.21, "r²SCAN+rVV10 on a finer k-mesh": 0.34, "r²SCAN+rVV10 in VASP": 0.33}, "agreement": "The slab's 2 methods with dispersion agree on the sign, and span 0.16 eV, or 47% of r²SCAN+rVV10's value. RPBE, without dispersion, has the opposite sign to r²SCAN+rVV10.", "zero_point_term_to_add_eV": {"r²SCAN+rVV10": -0.01}}], "rate_constants": {"about": "log₁₀ of rates in s⁻¹ over one saddle at one site, by harmonic transition-state theory. Each takes its method's energies, and r²SCAN+rVV10's quantum vibrations of the atoms that the zero-point terms cover, with those under 50 cm⁻¹ raised to that. The spread is that of the methods with dispersion. It isn't the whole error, since tunnelling, other paths, anharmonic motion and the other atoms' entropy are left out. None is given where a barrier is too low for the theory, or from a molecule that the method binds by under 3kT. They haven't been checked against measurements, and aren't rates of growth or etching.", "tables": [{"of": "From the surface before the step over the saddle. Another stretch of the step rises by more than this barrier, so the whole step can be slower.", "rates": [{"celsius": 100, "log10_per_second": {"r²SCAN+rVV10": 10.5, "rev-vdW-DF2": 9.9, "RPBE": 8.8}, "spread_in_decades": 0.6}, {"celsius": 200, "log10_per_second": {"r²SCAN+rVV10": 10.9, "rev-vdW-DF2": 10.5, "RPBE": 9.6}, "spread_in_decades": 0.4}, {"celsius": 300, "log10_per_second": {"r²SCAN+rVV10": 11.1, "rev-vdW-DF2": 10.8, "RPBE": 10.1}, "spread_in_decades": 0.3}, {"celsius": 400, "log10_per_second": {"r²SCAN+rVV10": 11.3, "rev-vdW-DF2": 11.0, "RPBE": 10.4}, "spread_in_decades": 0.3}]}, {"of": "Backwards from the path's end over the saddle. The molecule can desorb instead, so this doesn't rank gases by how readily they react.", "rates": [{"celsius": 100, "log10_per_second": {"r²SCAN+rVV10": -6.0, "rev-vdW-DF2": -7.4, "RPBE": null}, "spread_in_decades": 1.4}, {"celsius": 200, "log10_per_second": {"r²SCAN+rVV10": -2.2, "rev-vdW-DF2": -3.3, "RPBE": null}, "spread_in_decades": 1.1}, {"celsius": 300, "log10_per_second": {"r²SCAN+rVV10": 0.3, "rev-vdW-DF2": -0.6, "RPBE": null}, "spread_in_decades": 0.9}, {"celsius": 400, "log10_per_second": {"r²SCAN+rVV10": 2.1, "rev-vdW-DF2": 1.3, "RPBE": null}, "spread_in_decades": 0.8}]}]}, "notes": ["Where two minima follow each other on the path, the saddle between them wasn't located. They can differ in conformation or in bonding.", "A separate search over sites and conformers found no product of this equation alone that lies more than 0.05 eV below this path's.", "r²SCAN+rVV10 on a finer k-mesh's values are less sure, since the program warned of the surface before the step and the saddle (unconfirmed nonmagnetic state).", "In r²SCAN+rVV10 on a finer k-mesh the atoms' moments differ much from r²SCAN+rVV10's in the path's end and the surface after the step."], "states": {"about": "All of these are r²SCAN+rVV10's, unless a key names another method. An atom's number is its place in the cell, and a bonded neighbour is any atom within about 1.3 times the sum of the covalent radii, which at a saddle can be a mere contact. Energies count from the surface before the step, with any arriving gas far away. An imaginary wavenumber is from DFT's curvature along a direction that the optimiser's model gave, so its size is a lower limit. Stiff vibrations are the harmonic ones above 1300 cm⁻¹, of the atoms around the reacting bonds alone. Where a molecule has no bound empty level, its LUMO is a state of its box. A d band's centre is taken from 10 eV below the Fermi level to 5 eV above. The dipole is the whole cell's, and is positive where its positive end is on top.", "in_order": [{"state": "the surface before the step", "is": "a minimum", "energy_eV": 0.0, "lengths_Å": {"B65–F66": 4.72, "B65–Pt55": 2.01, "F66–Pt57": 1.95}, "stiff_vibrations_per_cm": [1346], "bonded_neighbours_Å": {"Pt55": "B65 2.01, 9 Pt at 2.78 to 2.91", "Pt57": "F66 1.95, 9 Pt at 2.80 to 2.81", "B65": "F67 1.32, F68 1.32, Pt55 2.01", "F66": "Pt57 1.95"}, "bader_charges_e": {"Pt55": -0.33, "Pt57": 0.33, "B65": 2.01, "F66": -0.57}, "work_function_eV": 6.37, "d_band_centres_from_the_fermi_level_eV": {"Pt55": -3.01, "Pt57": -2.76}, "dipole_e_Å": -0.33}, {"state": "the path's start", "is": "a minimum", "energy_eV": 0.01, "lengths_Å": {"B65–F66": 4.86, "B65–Pt55": 2.01, "F66–Pt57": 1.95}}, {"state": "the saddle", "is": "a saddle", "energy_eV": 0.15, "lengths_Å": {"B65–F66": 4.14, "B65–Pt55": 2.0, "F66–Pt57": 2.06}, "angles_deg": {"Pt55–B65–F66": 82, "Pt57–F66–B65": 114}, "imaginary_wavenumber_per_cm": 72, "stiff_vibrations_per_cm": [1343], "bonded_neighbours_Å": {"Pt55": "B65 2.00, 9 Pt at 2.75 to 2.93", "Pt57": "F66 2.06, 9 Pt at 2.66 to 2.93", "B65": "F68 1.32, F67 1.32, Pt55 2.00", "F66": "Pt57 2.06"}, "bader_charges_e": {"Pt55": -0.33, "Pt57": 0.23, "B65": 2.01, "F66": -0.59}, "work_function_eV": 6.21, "dipole_e_Å": -0.24}, {"state": "intermediate 1", "is": "a minimum", "energy_eV": 0.14, "lengths_Å": {"B65–F66": 3.99, "B65–Pt55": 2.0, "F66–Pt57": 2.16}, "other_bonds_since_the_reactants": "Pt56–F66 formed"}, {"state": "the path's end", "is": "a minimum", "energy_eV": -1.24, "lengths_Å": {"B65–F66": 1.31, "B65–Pt55": 3.51, "F66–Pt57": 3.92}, "stiff_vibrations_per_cm": [1429, 1431], "bonded_neighbours_Å": {"Pt55": "9 Pt at 2.77 to 2.79", "Pt57": "9 Pt at 2.77 to 2.79", "B65": "F66 1.31, F68 1.31, F67 1.32", "F66": "B65 1.31"}, "bader_charges_e": {"Pt55": -0.05, "Pt57": -0.05, "B65": 2.5, "F66": -0.85}, "work_function_eV": 5.76, "dipole_e_Å": 0.04}, {"state": "the surface after the step", "is": "a minimum", "bonded_neighbours_Å": {"Pt55": "9 Pt at 2.78 to 2.79", "Pt57": "9 Pt at 2.78 to 2.79"}, "bader_charges_e": {"Pt55": -0.05, "Pt57": -0.05}, "work_function_eV": 5.82, "dipole_e_Å": 0.0}, {"state": "the leaving gas", "is": "a molecule of BF₃", "lengths_Å": {"B65–F66": 1.31}, "stiff_vibrations_per_cm": [1462, 1462], "bonded_neighbours_Å": {"B65": "F66 1.31, F68 1.31, F67 1.31", "F66": "B65 1.31"}, "bader_charges_e": {"B65": 2.51, "F66": -0.84}, "homo_lumo_gap_eV": {"r²SCAN+rVV10": 10.21}}]}, "structures": {"about": "Positions in Å of the reacting groups and the atoms that hold them, with the vacuum along +z. The slab is periodic in its plane, so two bonded atoms may be printed a cell apart. The minima and saddles are r²SCAN+rVV10's.", "the path's start": "Pt55 5.56 1.60 12.97; Pt57 5.56 6.41 12.85; B65 5.60 1.59 14.97; F66 5.56 6.45 14.79; F67 4.90 0.71 15.67; F68 6.33 2.47 15.65", "the saddle": "Pt55 5.60 1.57 12.99; Pt57 5.67 6.42 12.81; B65 5.67 1.57 14.99; F66 4.80 5.58 14.47; F67 5.01 0.67 15.70; F68 6.38 2.46 15.65", "the path's end": "Pt55 5.55 1.59 12.79; Pt57 5.55 6.41 12.79; B65 5.64 3.22 15.90; F66 4.74 4.17 15.91; F67 5.26 1.96 15.92; F68 6.92 3.52 15.93"}, "notes_on_the_results": {"doubts": ["At the saddle none of the step's own bonds is clearly forming or breaking: each is either well beyond a bond's length or little changed by the unstable mode, in which F66 moves most. So it's either a very loose saddle or that of another motion on the way, such as a group's turning. Values that rest on it are this path's, and a better path may lie lower.", "The program warned of the electronic state or energy of the surface before the step (unconfirmed nonmagnetic state).", "The program warned of the electronic state or energy of the path's start (unconfirmed nonmagnetic state).", "The program warned of the electronic state or energy of the saddle (unconfirmed nonmagnetic state).", "The program warned of the electronic state or energy of intermediate 1 (unconfirmed nonmagnetic state).", "The program warned of the electronic state or energy of the path's end (unconfirmed nonmagnetic state).", "The program warned of the electronic state or energy of the surface after the step (unconfirmed nonmagnetic state)."]}, "run_times": ["search for the lowest product with the learned potential PET-MAD and D3(BJ), 2 runs (68 atoms): 81 to 575 s each on 16 vCPUs (AMD EPYC).", "first guesses at the step's saddles with the learned potential PET-MAD and D3(BJ), 2 runs (68 atoms): 158 to 455 s each on 16 vCPUs (AMD EPYC).", "relaxations with a learned potential, and not DFT, 2 runs (64 to 68 atoms): 2 to 67 s each on one shared H100.", "checks of the proposed structures with the learned potential PET-MAD and D3(BJ), 3 runs (68 atoms): 18 to 95 s each on 8 vCPUs (AMD EPYC, Intel Xeon).", "r²SCAN+rVV10 relaxation in our DFT code, with the learned potential PET-MAD choosing the steps, 10 runs (64 to 68 atoms): 108 to 932 s each on 16 vCPUs (AMD EPYC, Intel Xeon).", "r²SCAN+rVV10 single point in our DFT code, with a search for lower electronic states, 14 runs (64 to 68 atoms): 1,340 to 3,658 s each on 16 vCPUs (AMD EPYC, AMD EPYC 9755, Intel Xeon, Intel Xeon Platinum 8488C).", "r²SCAN+rVV10 relaxation of a molecule in our DFT code, with the learned potential PET-MAD choosing the steps, 2 runs (4 atoms): 19 to 33 s each on 8 vCPUs (AMD EPYC, Intel Xeon).", "r²SCAN+rVV10 single point of a molecule in our DFT code, with a search for lower electronic states, 3 runs (4 atoms): 29 to 36 s each on 8 vCPUs (AMD EPYC 9755, Intel Xeon).", "search for the step's paths with the learned potential PET-MAD and D3(BJ) (68 atoms): 2,999 s on 16 vCPUs (AMD EPYC).", "searches for saddles and their ends with a learned potential, and not DFT, 3 runs (68 atoms): 3 to 68 s each on one shared H100.", "r²SCAN+rVV10 search for saddles and their ends in our DFT code, with the learned potential PET-MAD choosing the steps (68 atoms): 4,150 s on 16 vCPUs (AMD EPYC).", "rev-vdW-DF2 single point of a molecule in our DFT code, with a search for lower electronic states (4 atoms): 13 s on 8 vCPUs (AMD EPYC).", "RPBE single point of a molecule in our DFT code, with a search for lower electronic states (4 atoms): 26 s on 8 vCPUs (Intel Xeon).", "rev-vdW-DF2 single point in our DFT code, with a search for lower electronic states (68 atoms): 633 s on 16 vCPUs (AMD EPYC).", "RPBE single point in our DFT code, with a search for lower electronic states (68 atoms): 698 s on 16 vCPUs (Intel Xeon).", "r²SCAN+rVV10 single point in our DFT code, with a search for lower electronic states (68 atoms): 1,001 s on 32 vCPUs (AMD EPYC).", "rev-vdW-DF2 single points on 3 structures in our DFT code, with a search for lower electronic states (68 atoms): 1,209 s on 16 vCPUs (Intel Xeon).", "RPBE single points on 3 structures in our DFT code, with a search for lower electronic states (68 atoms): 971 s on 16 vCPUs (AMD EPYC).", "r²SCAN+rVV10 single points on 3 structures in our DFT code, with a search for lower electronic states (68 atoms): 11,680 s on 32 vCPUs (Intel Xeon).", "r²SCAN+rVV10 force constants by finite differences in our DFT code, 4 runs (64 to 68 atoms): 1,159 to 2,107 s each on 16 vCPUs (Intel Xeon).", "r²SCAN+rVV10 force constants by finite differences in our DFT code (4 atoms): 220 s on 8 vCPUs (Intel Xeon)."]}